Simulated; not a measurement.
{"formula": "Cr3Te2S2", "space_group": "C2/m", "property": "Bader charges", "method": {"name": "r²SCAN, with Bader's analysis of the density", "program": "our DFT code", "known_error": "In our tests on over 100 crystals, our DFT code's and VASP's mean charges of an element differed by 0.01 e in the median, and by about 0.3 e at most, in perchlorates, where our DFT code's match a calculation with all the electrons."}, "notes": ["Sites are numbered by element in the order of the structure's list, and are given only where an element's atoms differ by 0.05 e or more.", "A Bader charge is not an oxidation state: in a salt it's usually smaller, and in an alloy it also counts how the atoms share the space.", "Our own script averages the atoms' charges, and gives any maximum of the density on a bond between two like atoms of a non-metal or metalloid to those atoms.", "Electrons between the atoms, as in an electride, count as an atom's unless the density has a maximum there.", "The values leave out spin–orbit coupling.", "The remaining notes are on the crystal's structure and ground state.", "Without a U, r²SCAN can turn an insulating sulfide or selenide with moments into a metal, as r²SCAN did GaV₄S₈ in our tests, though most such metals had no gap in HSE06 either.", "r²SCAN can give a metal moments that are too large, or that the real one lacks, and can choose the wrong order.", "r²SCAN's large moments on Cr made several metals' volumes over 5% too large in our tests."], "structure": {"cell": {"a": 13.223, "b": 3.803, "c": 6.497, "beta": 112.6}, "sites": [["Cr", "2a", 0, 0, 0], ["Cr", "4i", 0.2627, 0, 0.2233], ["Te", "4i", 0.3734, 0, 0.6893], ["S", "4i", 0.1394, 0, 0.8411]], "relaxed_in": "r²SCAN", "starting_structure": "a calculated one from the Alexandria database"}, "values": {"mean_charges_e": {"Cr": 1.17, "Te": -0.73, "S": -1.03}, "charges_of_unlike_sites_e": {"Cr1": 1.1, "Cr2": 1.21}, "mean_basin_volumes_Å3": {"Cr": 11.4, "Te": 33.6, "S": 24.6}}, "ground_state": {"method": "r²SCAN", "program": "our DFT code", "energy_above_hull_meV_per_atom": 14, "magnetic_order": "ferromagnetic"}, "run_times": {"this_property": ["Our DFT code, r²SCAN single point with Bader charges (7 atoms, 768 k-points, spin-polarised): 35 s on 16 vCPUs (AMD EPYC)."]}}